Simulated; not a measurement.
{"formula": "LaRhSn", "space_group": "Pnma", "property": "Mössbauer parameters", "of": {"nucleus": "119Sn"}, "method": {"name": "r²SCAN", "program": "dft", "known_error": "In our tests its isomer shifts missed 27 measured ones by 0.12 mm/s on average, and its splittings were typically a quarter off, and too large for tin(II)."}, "notes": ["The parameters are for atoms at rest. Velocities are for the γ ray of 23.87 keV. The splitting has the sign of eQVzz, for the excited level's tabulated quadrupole moment Q of −132 mb (Stone, IAEA, INDC(NDS)-0833, 2021).", "The isomer shift is against CaSnO₃ or SnO₂, from the density at the nucleus by a straight line that is fitted to the measured shifts of 27 sites. How well it ranks similar crystals hasn't been tested.", "Spin–orbit coupling is left out, which can move the gradients at and beside Sn. In our tests it moved some heavy elements' by next to nothing, and Bi's in Bi₂Se₃ by over half."], "values": {"sites": {"Sn": {"isomer_shift_mm_per_s": 1.8, "quadrupole_splitting_mm_per_s": 0.85, "Vzz_1e21_V_per_m2": -10.1, "asymmetry": 0.33, "Vzz_axis": "at 37° to its shortest bond (to Rh)"}}}, "structure": {"cell": {"a": 7.364, "b": 4.796, "c": 7.898}, "sites": [["La", "4c", 0.0432, 0.25, 0.1764], ["Rh", "4c", 0.2722, 0.25, 0.9055], ["Sn", "4c", 0.1484, 0.25, 0.5767]], "relaxed_in": "r²SCAN", "starting_structure": "a calculated one from the Alexandria database"}, "ground_state": {"method": "r²SCAN", "program": "dft", "energy_above_hull_meV_per_atom": 0, "magnetic_order": "none"}, "notes_on_the_results": {"notes": ["By Löwdin's projections, Sn's valence shell holds 1.35 s and 2.77 p electrons, of which the p orbital along the axis of Vzz holds 1.01 electrons, and the two across it 0.88 each on average. These counts move charge from anions to cations, so they compare only between sites with like neighbours, and to about 0.03 electron. In our tests an imbalance of under 0.2 electron followed the gradient poorly. In a few test crystals an s electron was worth about +3.6 mm/s of shift, and a p electron −0.4."]}, "run_times": {"this_property": ["r²SCAN single point with electric field gradients, 2 runs (12 atoms): 12 s (320 k-points) and 17 s (700 k-points) on 16 vCPUs (AMD EPYC).", "r²SCAN single point (12 atoms, 320 k-points): 16 s on 16 vCPUs (AMD EPYC).", "Together these used 12 vCPU-minutes."]}}